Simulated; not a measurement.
{"formula": "Sr3Au4Bi4", "space_group": "Immm", "property": "Mössbauer parameters", "of": {"nucleus": "197Au"}, "method": {"name": "r²SCAN+rVV10", "program": "dft", "known_error": "Those of linear gold(I) were 11 to 38% too small, and those of square-planar gold(III) up to 1.9 mm/s off, most of all where the measured one is near zero."}, "notes": ["Spin–orbit coupling is left out, which can move the gradients at and beside Au and Bi. In our tests it moved some heavy elements' by next to nothing, and Bi's in Bi₂Se₃ by over half.", "The line was fitted to shifts from −1.47 to +2.45 mm/s, so one outside that range may be further off."], "values": {"sites": {"Au1": {"isomer_shift_mm_per_s": null, "quadrupole_splitting_mm_per_s": 4.36, "Vzz_1e21_V_per_m2": 38.4, "asymmetry": 0.66, "Vzz_axis": "along a"}, "Au2": {"isomer_shift_mm_per_s": null, "quadrupole_splitting_mm_per_s": -1.44, "Vzz_1e21_V_per_m2": -13.2, "asymmetry": 0.38, "Vzz_axis": "along c (towards a neighbouring Bi)"}}}, "structure": {"cell": {"a": 4.541, "b": 4.74, "c": 29.674}, "sites": [["Sr", "2a", 0, 0, 0], ["Sr", "4j", 0.5, 0, 0.358], ["Au", "4i", 0, 0, 0.4554], ["Au", "4j", 0.5, 0, 0.1866], ["Bi", "4i", 0, 0, 0.2507], ["Bi", "4j", 0.5, 0, 0.0946]], "relaxed_in": "r²SCAN+rVV10", "starting_structure": "a calculated one from the Alexandria database"}, "ground_state": {"method": "r²SCAN+rVV10", "program": "dft", "energy_above_hull_meV_per_atom": 70, "magnetic_order": "none"}, "notes_on_the_results": {"notes": ["The parameters are for atoms at rest. Velocities are for the γ ray of 77.3 keV. The splitting has the sign of eQVzz, for the ground level's tabulated quadrupole moment Q of +547 mb (Stone, IAEA, INDC(NDS)-0833, 2021). A site's number counts its element's sites in the structure's order.", "At Au1 the isomer shift comes out as +3.54 mm/s.", "At Au2 the isomer shift comes out as +2.97 mm/s.", "By Löwdin's projections in the DFT code, Au1's d orbitals hold 9.71 electrons, and dxy + dx²−y² − (dxz + dyz)/2 − dz² is −0.04, with z along the axis of Vzz; Au2's d orbitals hold 9.69 electrons, and dxy + dx²−y² − (dxz + dyz)/2 − dz² is +0.03, with z along the axis of Vzz. These counts move charge from anions to cations, so they compare only between sites with like neighbours, and to about 0.03 electron. A positive imbalance makes Vzz more positive, but uneven p orbitals, which aren't counted, often outweigh it.", "The isomer shift is against a source in Pt, from the density at the nucleus by a straight line that is fitted to the measured shifts of 12 sites. It misses those by nearly a fifth of their range, so the shift isn't given as a value."]}, "run_times": {"this_property": ["r²SCAN+rVV10 single point with electric field gradients (11 atoms, 675 k-points): 70 s on 4 vCPUs (Intel Xeon).", "r²SCAN+rVV10 single point with electric field gradients on a coarser k-mesh as a check (11 atoms, 288 k-points): 62 s on 4 vCPUs (Intel Xeon).", "r²SCAN+rVV10 single point (11 atoms, 288 k-points): 22 s on 16 vCPUs (AMD EPYC).", "Together these used 15 vCPU-minutes."]}}